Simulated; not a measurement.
{"formula": "C4H4CaO6", "space_group": "C2/c", "property": "point defect", "of": {"defect": "S on O's site", "site": ["O", "8f", 0.1048, 0.4605, 0.7988]}, "method": {"name": "HSE06 supercell at one k-point, with the atoms held where r²SCAN+rVV10 left them after a search in PBEsol, and corrected for its size", "program": "VASP 6.6.1, with our DFT code for the band gap and the permittivities, and pydefect 0.10.1 for the correction"}, "notes": ["An electron that might trap itself beside it wasn't sought. Only the nearest neighbours are listed, so longer bonds may be left out.", "The remaining notes are on the crystal's structure and ground state.", "The gap in r²SCAN+rVV10 is typically 20 to 30% too narrow, by our tests."], "caution": "Some of these results are doubtful; see the notes after them.", "values": {"host_band_gap_eV": 6.31, "stable_charges": [1, 0], "transition_levels": [{"charges": "+1/0", "above_valence_band_eV": 1.14, "below_conduction_band_eV": 5.17}]}, "structure": {"cell": {"a": 17.462, "b": 7.839, "c": 9.404, "beta": 121.6}, "sites": [["Ca", "8f", 0.1249, 0.2308, 0.2989], ["H", "8f", 0.0745, 0.4044, 0.8511], ["H", "8f", 0.1313, 0.1044, 0.9347], ["H", "8f", 0.1549, 0.4186, 0.6509], ["H", "8f", 0.2298, 0.2237, 0.8866], ["C", "8f", 0.0262, 0.305, 0.5317], ["C", "8f", 0.1146, 0.351, 0.6906], ["C", "8f", 0.1656, 0.1863, 0.7763], ["C", "8f", 0.1886, 0.088, 0.6638], ["O", "8f", 0.0329, 0.2305, 0.419], ["O", "8f", 0.0482, 0.3393, 0.9859], ["O", "8f", 0.1048, 0.4605, 0.7988], ["O", "8f", 0.1152, 0.0805, 0.8193], ["O", "8f", 0.1695, 0.0676, 0.1419], ["O", "8f", 0.2261, 0.1683, 0.5999]], "relaxed_in": "r²SCAN+rVV10", "starting_structure": "a measured one from the Crystallography Open Database"}, "ground_state": {"method": "r²SCAN+rVV10", "program": "our DFT code", "energy_above_hull_meV_per_atom": 133, "magnetic_order": "none"}, "notes_on_the_results": {"notes": ["Charges from +2 to −2 were calculated, in a supercell of 120 atoms whose images lie 9.6 Å apart. There, at one mean-value k-point, away from Γ, VASP relaxed 17 defect structures with PBEsol, and then, with r²SCAN+rVV10, the best at each charge that the defect held. A relaxation stops, often at its first step in the second functional, once it is predicted to gain under 4 meV more in the first or 8 meV in the second, and that gain is counted. One that runs out of steps may have up to 50 meV left. The size correction (after Kumagai and Oba) uses a static permittivity of 4.7 to 5.5 by axis. Of three sites it is on the one that is lowest at a charge of 0, by 0.43 and 0.49 eV in PBEsol. Its other charges were started only there, and on another site its levels may differ. Of the six sites that O has, only three were calculated.", "VASP then ran HSE06 on three of the defect's structures and on the perfect cell, with the atoms held. Those are the states that were stable in r²SCAN or might become so, and the hybrid hasn't tested any other charge. The valence-band top is the perfect cell's highest level, moved by r²SCAN's step from its k-point to the true top, and the gap of 6.3 eV is HSE06's by our DFT code.", "As the Fermi level rises through the gap, the defect's charge goes from +1 to 0. (+1/0) lies 1.14 eV above the valence-band top and 5.17 eV below the conduction-band bottom. No negative state was found to be stable in the gap.", "Counting from the valence-band top, the study from r²SCAN+rVV10's energies, in the same gap, has (+1/0) at 1.16 eV.", "At a charge of 0, it has 1 H at 1.36 Å, where O had 1 H at 1.00 Å, and lies 0.5 Å off the site. At a charge of +1, with one unpaired electron and 74% of the atoms' spin on one S, it has 1 C at 1.76 Å and 1 H at 1.83 Å, where O had 1 H at 1.00 Å and 1 C at 1.41 Å, and one H atom has moved 0.9 Å away from the defect's site.", "HSE06 often makes so wide a gap too narrow, by a few tenths of an eV or, in the widest, by over 2 eV, so levels may lie further from one edge or both than is given, and one just inside the true gap may be missed."], "on_the_method": {"known_error": "This sort of defect wasn't checked systematically, but donors' levels deeper than 0.1 eV were 0.3 eV from measured ones on average, and anion vacancies' 0.5 eV."}}, "run_times": {"this_property": ["Our DFT code, r²SCAN single point, 2 runs (60 atoms): 9 s (24 k-points) and 16 s (72 k-points) on 16 vCPUs (AMD EPYC).", "Our DFT code, r²SCAN single point with band energies, 4 runs (60 atoms): from 12 s (24 k-points, bands at 15 k-points) to 33 s (24 k-points, bands at 64 k-points) on 16 vCPUs, summing to 75 s.", "Our DFT code, HSE06 single point (60 atoms, 16 k-points): 1.9 min on 16 vCPUs (AMD EPYC).", "Our DFT code, r²SCAN DFPT Γ-point phonons, permittivity and Born charges with their ground state (60 atoms, 24 k-points, further k-points of its own for the field's response): 5.1 min on 16 vCPUs (Intel Xeon).", "pydefect, finite-size charge corrections, 17 runs: 2 to 4 s each on 4 vCPUs, summing to 47 s.", "Its runs, timed or not, include those on the perfect crystal, and the semilocal search for the defect's structures."]}}